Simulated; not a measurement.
{"formula": "MgSe", "space_group": "R-3m", "property": "band gap under pressure", "method": {"name": "r²SCAN+rVV10, from cells of slightly less and more volume with the shape and atoms relaxed, at 0 K", "program": "dft", "known_error": "In our tests of r²SCAN on nine mostly stiff crystals without moments, the gap's dE/d ln V was on average 1.0 eV from the measured one and its dE/dP 7 meV per GPa, though a soft crystal's error per GPa can be many times that."}, "notes": ["Its molecules, chains or layers are only weakly bound to one another, so the modulus, and any slope per GPa, is rough.", "The remaining notes are on the crystal's structure and ground state.", "The gap in r²SCAN+rVV10 is typically 20 to 30% too narrow, by our tests."], "caution": "Some of these results are doubtful; see the notes after them.", "values": {"gap_slope_with_pressure_meV_per_GPa": -200, "gap_slope_with_log_volume_eV": 2.89, "least_direct_gap_slope_with_log_volume_eV": 3.26, "hydrostatic_bulk_modulus_GPa": 14.4}, "measured": ["Measured on MgSe (Fm-3m): bulk modulus 62.8 GPa (powder, energy-dispersive X-ray diffraction under pressure)."], "structure": {"cell": {"a": 4.323, "c": 21.577}, "sites": [["Mg", "6c", 0, 0, 0.2168], ["Se", "6c", 0, 0, 0.0923]], "relaxed_in": "r²SCAN+rVV10", "starting_structure": "a calculated one from the Alexandria database"}, "ground_state": {"method": "r²SCAN+rVV10", "program": "dft", "energy_above_hull_meV_per_atom": 146, "band_gap_eV": 2.9, "magnetic_order": "none"}, "notes_on_the_results": {"notes": ["With 2% less and more volume (steps of 0.02 in ln V), and the shape and atoms relaxed, the pressure changes by +0.33 and −0.25 GPa, which is a bulk modulus of 14.4 GPa. Each 1% of volume changes a by 0.10% and c by 0.80%.", "The r²SCAN+rVV10 gap changes by −61 meV when squeezed and by +55 meV when stretched, so dE/d ln V is 2.89 eV and dE/dP is −200.3 meV per GPa.", "The least direct gap changes by −68 meV when squeezed and by +62 meV when stretched, so its dE/d ln V is 3.26 eV and its dE/dP is −226.0 meV per GPa.", "In this method a strain lowers the structure's energy, so it is mechanically unstable, and these results are for it with its symmetry kept.", "The remaining notes are on the crystal's structure and ground state.", "The crystal lies 146 meV per atom above another structure of this formula, a measured one (COD 9008673) in space group Fm-3m."]}, "run_times": {"this_property": ["r²SCAN+rVV10 relaxation in a fixed cell, 5 runs (4 atoms, 392 k-points): from 4 s (1 step) to 6 s (3 steps) on 4 vCPUs (AMD EPYC), summing to 25 s.", "r²SCAN+rVV10 single point with band energies, 3 runs (4 atoms, 108 k-points, bands at 41 k-points): 3 s each on 4 vCPUs (AMD EPYC), summing to 9 s.", "Together these used 2.3 vCPU-minutes."]}}